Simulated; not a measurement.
{"formula": "Mg5Hf", "space_group": "P4/mmm", "property": "orbital make-up of the electronic states", "method": {"name": "r²SCAN, with Löwdin's projections of the states", "program": "our DFT code", "known_error": "In our tests on 61 crystals, our DFT code and VASP agreed within 0.05 eV on a centre and 1 point on a share nine times in ten, but another choice of orbitals often changes a share by 10 to 60% of itself, and typically moves a centre by 0.1 eV, or by 0.3 for an early metal's d and 0.7 for a metal's p."}, "notes": ["Our DFT code projects the states on free atoms' orbitals, made orthogonal by Löwdin's method, and our own script averages over energy, so counts and shares are approximate.", "A shell's centre is the mean energy of the middle 80% of its filled states, over all its element's atoms, and its marks are the means around their 10% and 90% points. Its count includes its share of the bonds, so a formally empty shell has one too.", "Energies are from the Fermi level, and states are counted down to −17 eV. A shell may have gaps between its marks, so its centre is a mean and needn't be a level. Weight in a distant band can pull a mark far out, and the centre too.", "Densities of states are of both spins, and are converged to about 5%, except beside narrow peaks and in dips. Those at the Fermi level are averaged over about 0.1 eV, so beside a steep edge they take in its tail.", "These states are calculated without spin–orbit coupling, which would split Hf 5d."], "caution": "Some of these results are doubtful; see the notes after them.", "values": {"filled_shells": {"Hf 5d": {"electrons_per_atom": 3.6, "centre_eV": -1.21, "lower_mark_eV": -3.0, "upper_mark_eV": -0.2}}, "states_at_the_fermi_level_per_eV_per_atom": 0.41, "mean_states_per_eV_per_atom_in_ranges_from_the_fermi_level": {"−1.5 to 0 eV": 0.57, "−0.3 to 0 eV": 0.54, "0 to 0.3 eV": 0.35, "0 to 1.5 eV": 0.51}, "shares_at_the_fermi_level_percent": {"Hf 5d": 49, "the rest": 51}, "states_at_the_fermi_level_per_eV_per_atom_of_its_element": {"Hf 5d": 1.19}}, "structure": {"cell": {"a": 3.178, "c": 13.09}, "sites": [["Mg", "1a", 0, 0, 0], ["Mg", "2g", 0, 0, 0.3345], ["Mg", "2h", 0.5, 0.5, 0.1664], ["Hf", "1d", 0.5, 0.5, 0.5]], "relaxed_in": "r²SCAN", "starting_structure": "a calculated one from the Alexandria database"}, "ground_state": {"method": "r²SCAN", "program": "our DFT code", "energy_above_hull_meV_per_atom": 52, "magnetic_order": "none"}, "notes_on_the_results": {"notes": ["Within 1.5 eV of the Fermi level the density of states, per eV and atom and averaged over about 0.1 eV, is highest (0.73) at +0.70 eV. Within 1.5 eV of the Fermi level it is lowest (0.30) at +0.30 eV.", "The rest of the states lies in shells that aren't named, such as most elements' outer s, or in no orbital, as between the atoms. At the Fermi level it is so large that the named shells are a poor description. Most metals' empty p shells aren't projected on, so their neighbours' counts and shares take in part of that weight."]}, "run_times": {"this_property": ["Our DFT code, r²SCAN single point with density of states (6 atoms, 363 k-points, 2,205-point k-mesh for the density of states): 20 s on 4 vCPUs (AMD EPYC)."]}}